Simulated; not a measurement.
{"material": "amorphous As₄₃Ge₂₇Te₃₀", "nominal_atomic_percent": {"As": 43.0, "Ge": 27.0, "Te": 30.0}, "how_its_cells_were_made": "A learned potential (a NEP) cooled 6 melts of about 99 atoms (starting temperature 1200 K) at 0.7 K/ps, under 0.3 GPa, and another, PET-MAD, annealed them. VASP, in r²SCAN+rVV10 without spin, then relaxed each glass's atoms and volume at 0 K. The melts were cooled under a load, which was chosen to bring six trial glasses near their measured densities. So fast a quench leaves more disorder than a real glass has, and the composition may really crystallise or unmix.", "cell": "Number 2 of 6. One cell's values scatter about the glass's.", "atoms_in_the_cell": {"As": 42, "Ge": 27, "Te": 30}, "structure": {"method": "A learned potential's quench, last relaxed in r²SCAN+rVV10 by our DFT code.", "cubic_cell_side_angstrom": 14.279, "positions_angstrom": {"As": [[5.83, 3.09, 9.6], [12.71, 3.1, 0.54], [10.41, 9.47, 6.83], [1.39, 11.17, 1.64], [6.21, 3.88, 1.26], [14.26, 8.08, 6.4], [11.06, 8.87, 4.5], [11.55, 1.98, 12.91], [13.45, 0.9, 1.44], [7.87, 5.46, 9.54], [2.11, 2.03, 6.49], [9.43, 1.12, 13.97], [8.78, 7.31, 12.84], [3.66, 4.31, 9.16], [13.51, 9.66, 8.31], [10.59, 13.34, 0.51], [2.81, 13.99, 6.04], [8.61, 12.09, 4.29], [12.66, 14.1, 13.57], [4.07, 1.26, 13.19], [7.13, 3.67, 13.21], [2.26, 2.18, 8.98], [11.27, 0.35, 2.57], [5.0, 6.67, 11.26], [12.61, 10.22, 13.42], [9.46, 7.1, 10.48], [12.11, 10.81, 3.32], [12.21, 8.14, 12.2], [3.34, 9.6, 2.15], [8.16, 8.39, 6.97], [9.73, 2.21, 1.94], [10.14, 5.25, 13.42], [9.7, 11.83, 6.5], [3.4, 4.84, 11.63], [12.29, 6.32, 13.9], [4.52, 13.2, 1.37], [1.52, 7.66, 13.67], [10.94, 5.2, 11.07], [11.71, 7.16, 1.83], [9.34, 3.55, 10.14], [3.97, 11.71, 3.31], [1.42, 9.77, 5.31]], "Ge": [[10.7, 3.46, 8.06], [8.08, 4.51, 5.75], [8.02, 12.1, 8.33], [8.93, 9.72, 3.63], [1.64, 3.22, 3.73], [4.79, 5.46, 3.94], [3.62, 8.26, 12.59], [0.35, 11.36, 6.87], [11.53, 9.53, 1.26], [4.51, 1.22, 8.89], [7.16, 9.69, 11.59], [0.77, 10.01, 13.86], [1.17, 8.65, 9.56], [7.53, 7.97, 4.62], [13.97, 1.59, 6.28], [5.44, 12.05, 8.01], [2.99, 9.76, 10.77], [11.39, 13.87, 7.78], [0.48, 3.5, 13.47], [5.12, 3.13, 11.95], [6.99, 0.18, 11.65], [6.65, 6.09, 12.99], [10.29, 12.74, 11.27], [4.04, 2.7, 0.92], [0.08, 9.83, 3.24], [0.23, 7.46, 11.58], [8.88, 6.11, 7.41]], "Te": [[0.1, 4.85, 11.18], [7.3, 12.1, 12.86], [5.49, 6.41, 1.03], [8.77, 0.09, 9.51], [13.21, 13.32, 5.61], [6.06, 11.48, 4.94], [7.61, 1.29, 3.24], [2.25, 5.58, 4.74], [8.52, 5.79, 3.55], [5.3, 9.69, 9.48], [4.97, 8.01, 4.73], [9.27, 10.46, 10.02], [9.47, 2.28, 6.06], [4.84, 13.38, 10.36], [4.91, 9.78, 0.04], [2.06, 12.71, 8.27], [5.57, 4.27, 6.21], [8.92, 9.59, 1.07], [13.25, 3.12, 4.3], [3.56, 0.94, 2.82], [7.17, 13.42, 1.46], [1.71, 11.66, 12.02], [12.84, 2.07, 8.64], [14.16, 7.24, 2.76], [11.47, 5.9, 7.51], [12.54, 12.58, 9.78], [5.29, 0.44, 6.52], [2.04, 4.45, 1.13], [1.88, 6.87, 7.8], [1.52, 1.23, 12.61]]}}, "density": {"method": "The volume that VASP's r²SCAN+rVV10 gave after the learned potential's quench.", "known_error": "It was about 4% under the measured density in 32 chalcogenide glasses and films.", "g_per_cm3": 5.1}, "thermal_conductivity": {"method": "Calculated by the harmonic theory of Allen and Feldman, in r²SCAN+rVV10 without spin, by our plane-wave PAW DFT code. That relaxed the cell's atoms again at its volume, to 0.003 eV/Å, and found its force constants by perturbation theory, at 300 eV and Γ. They were interpolated to 4×4×4 wavevectors, with the long-ranged forces of the Born charges. A mode's diffusivity sums its couplings to the others by the heat flux, and we gave that sum's delta function a Gaussian's standard deviation of 0.42 meV, which is four spacings of the lower half of the modes. The modes have Bose–Einstein statistics, and the structure is frozen at every temperature. Anharmonicity, the long free paths of sound waves, any electrons' heat and a film's interfaces are left out.", "known_error": "It usually reads low, and it failed its check on changes. For about 35 chalcogenide glasses and films at room temperature, it gave a median of about 0.75 of the measured value, and 0.6 to 1.15 for eight in ten. Most bulk selenides read about 0.7, as did Ge₂Sb₂Te₅, the best-measured film, while one laboratory's films and two Te-rich glasses mostly read high. It followed the changes among bulk Ge–Ga–Se glasses, but among like tellurides it did worse than assuming none. Other temperatures are unchecked, and many such glasses soften or crystallise below 600 K.", "at_300_k_w_per_m_k": 0.145, "along_x_y_and_z_at_300_k_w_per_m_k": [0.143, 0.141, 0.151], "by_temperature_w_per_m_k": {"100 K": 0.133, "150 K": 0.14, "200 K": 0.143, "250 K": 0.144, "300 K": 0.145, "400 K": 0.146, "500 K": 0.146, "600 K": 0.147}}, "dielectric_response": {"method": "Perturbation theory in r²SCAN+rVV10 by our DFT code, on one shifted k-point, with the ions' part from the harmonic modes at Γ. One soft mode can dominate that part in a cell.", "known_error": "These weren't checked against measurements, and defect levels in a quenched cell's gap can inflate them. In 99 chalcogenide cells the electronic constant was a median 6% above that of a method in VASP, and the static one 9%. In this cell, the program warned that the k-points may be too few for this response.", "electronic_dielectric_constant": 14.4, "static_dielectric_constant": 20.8, "mean_born_charges_e": {"As": -0.18, "Ge": 1.68, "Te": -1.26}}, "run_times": ["r²SCAN+rVV10 relaxation, perturbation theory with a field and Allen–Feldman sums in our DFT code (99 atoms): 1,029 s on 16 vCPUs (AMD EPYC)."]}